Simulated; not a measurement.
{"formula": "TiCoSn", "space_group": "F-43m", "property": "relaxed structure and ground state", "method": {"name": "r²SCAN", "program": "VASP 6.6.1", "in_general": "The crystal is relaxed with density functional theory in VASP, a plane-wave PAW code, using r²SCAN, a meta-GGA functional, with spin. DFT starts from a learned potential's guess (PET-MAD or PET-OMat) where that lies near the starting structure, and from the starting structure too where the guess goes far. A few collinear magnetic orders are tried wherever a moment survives, and the relaxation keeps the starting symmetry unless such an order lowers it. All this is at 0 K, for perfectly ordered crystals, without zero-point energy, spin–orbit coupling, a Hubbard U or long-range dispersion forces. VASP gives the energies, forces and stresses, and our own optimiser moves the atoms and the cell, with the stress corrected for the finite cutoff.", "caveats": ["Grey tin, the reference for Sn, really lies about 0.02 eV per atom below white tin, the metal (Mehl et al., arXiv:2010.07168), and r²SCAN makes that 0.13. So a metal's formation energy can be about 0.1 eV too high for each Sn atom, as our fit to measured intermetallics also finds, with a wide scatter. That changes its energy above competing phases only as far as elemental Sn is one of those competing phases.", "In our tests r²SCAN made most magnetic metals' net moments too large, a few by over half. A weak moment can be several times too large, and even a large one may not be real.", "r²SCAN puts the magnetic metals Cr, Fe and Co too low in energy beside many of their compounds, so one that has been made can seem unstable, most of all where that element is among its competing phases. In our tests, the formation energies of CoSb, Co₂P, Zr₂Co, HfCo₂, FeGe, FeSi and Cr₃Si lay about 0.1 to 0.2 eV per atom above measured ones, but those of Pt's alloys with Cr or Fe (CrPt₃, FePt, FePt₃ and Fe₃Pt) lay about as far below."]}, "notes": ["r²SCAN puts the magnetic metals Cr, Fe and Co too low in energy beside many of their compounds, so one that has been made can seem unstable, most of all where that element is among its competing phases. In our tests, the formation energies of CoSb, Co₂P, Zr₂Co, HfCo₂, FeGe, FeSi and Cr₃Si lay about 0.1 to 0.2 eV per atom above measured ones, but those of Pt's alloys with Cr or Fe (CrPt₃, FePt, FePt₃ and Fe₃Pt) lay about as far below. Grey tin, the reference for Sn, really lies about 0.02 eV per atom below white tin, the metal (Mehl et al., arXiv:2010.07168), and r²SCAN makes that 0.13. So a metal's formation energy can be about 0.1 eV too high for each Sn atom, as our fit to measured intermetallics also finds, with a wide scatter. That changes its energy above competing phases only as far as elemental Sn is one of those competing phases.", "In our tests r²SCAN made most magnetic metals' net moments too large, a few by over half. A weak moment can be several times too large, and even a large one may not be real."], "structure": {"cell": {"a": 5.933}, "sites": [["Ti", "4a", 0, 0, 0], ["Co", "4c", 0.25, 0.25, 0.25], ["Sn", "4b", 0.5, 0.5, 0.5]], "relaxed_in": "r²SCAN", "starting_structure": "a calculated one from the Materials Project", "before_relaxation": {"space_group": "F-43m", "cell": {"a": 5.951}, "sites": [["Ti", "4a", 0, 0, 0], ["Co", "4c", 0.25, 0.25, 0.25], ["Sn", "4b", 0.5, 0.5, 0.5]]}}, "values": {"volume_Å3_per_atom": 17.4, "density_g_per_cm3": 7.17, "formation_energy_eV_per_atom": -0.279, "cohesive_energy_eV_per_atom": 4.47, "band_gap_eV": 0.0, "magnetic_order": "antiferromagnetic", "net_spin_moment_μB_per_formula_unit": 0.0, "largest_atomic_spin_moment_μB": 1.03}, "notes_on_the_results": {"notes": ["Relaxed TiCoSn: space group F-43m, 3 atoms in the primitive cell, 17.40 Å³ per atom, 7.17 g/cm³", "Neighbours: Ti has 4 Co at 2.57 Å and 6 Sn at 2.97 Å. Co has 4 Ti at 2.57 Å and 4 Sn at 2.57 Å. Sn has 4 Co at 2.57 Å and 6 Ti at 2.97 Å.", "Formation energy: −0.279 eV per atom, from ω-Ti (space group P6/mmm, lower in r²SCAN than its usual form), ferromagnetic fcc Co (space group Fm-3m, lower in r²SCAN than its usual form) and grey Sn (space group Fd-3m).", "Cohesive energy: 4.47 eV per atom, from free atoms. The elements' own are Ti 4.67, Co 4.70, Sn 3.22. These all leave out spin–orbit coupling, which usually lowers a free atom's energy more than a bound one's, and so would probably lower the crystal's cohesive energy by up to about 0.15 eV per atom.", "Magnetism: antiferromagnetic, with no net moment. Spins are opposed in 2/3 of the Co–Co pairs at 4.20 Å and in none at 5.93 Å. The spins form alternating (100) layers, 3.0 Å apart. The moments within atomic spheres, whose radii are about 0.4 of each atom's shortest bond and so grow with it, are Co ±1.03 μB.", "This is the lowest state found from five collinear starts. On the structure relaxed from parallel spins, rougher runs with fewer k-points give the states these energies in meV per Co, by the share of Co–Co pairs that are opposed: this order (2/3 at 4.20 Å and none at 5.93 Å), −24; 2/3 at 4.20 Å and 1/3 at 5.93 Å, −18.3; parallel, 0; half at 4.20 Å and all at 5.93 Å, +27. With each relaxed and with the full k-points, this state lies 21 meV per Co below parallel spins. The list leaves out the state without moments, which lies at +59.", "This order strains the crystal by up to 0.2%, which is averaged out in the structure above.", "Band gap (r²SCAN): none, so it is a metal. The density of states at the Fermi level, averaged over about 0.1 eV, is 1.42 per eV per atom."]}, "run_times": {"this_calculation": ["The learned potential PET-OMat, first guess at the structure, which DFT may not use (3 atoms): 9 s on 4 vCPUs (AMD EPYC).", "VASP, r²SCAN single point, 8 runs (light settings): from 69 s (3 atoms, 432 k-points) to 33 min (12 atoms, 128 k-points, spin-polarised) on 4 vCPUs (Intel Xeon), summing to 60 min.", "VASP, r²SCAN single point (6 atoms, 1,372 k-points, spin-polarised): 15 min on 16 vCPUs (AMD EPYC).", "The learned potential PET-OMat, finite-difference Hessian to precondition DFT's relaxation, 3 runs: from 8 s (3 atoms) to 10 s (6 atoms) on 4 vCPUs (AMD EPYC), summing to 27 s.", "VASP, r²SCAN relaxation (3 atoms, 7×7×7 k-mesh, spin-polarised, 2 steps): 5.0 min on 4 vCPUs (Intel Xeon).", "VASP, r²SCAN relaxation, 3 runs (spin-polarised, 2 steps): from 6.6 min (3 atoms, 14×14×14 k-mesh) to 22 min (6 atoms, 1,372 k-points) on 16 vCPUs (AMD EPYC), summing to 40 min.", "VASP, r²SCAN single point with band energies (6 atoms, 1,372 k-points, bands at 123 k-points, spin-polarised): 19 min on 16 vCPUs (Intel Xeon).", "Together these used 24 vCPU-hours."]}}